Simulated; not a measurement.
{"formula": "Ti2Ta8Ir", "space_group": "C2/m", "property": "orbital make-up of the electronic states", "method": {"name": "r²SCAN, with Löwdin's projections of the states", "program": "our DFT code", "known_error": "In our tests on 61 crystals, our DFT code and VASP agreed within 0.05 eV on a centre and 1 point on a share nine times in ten, but another choice of orbitals often changes a share by 10 to 60% of itself, and typically moves a centre by 0.1 eV, or by 0.3 for an early metal's d and 0.7 for a metal's p."}, "notes": ["Our DFT code projects the states on free atoms' orbitals, made orthogonal by Löwdin's method, and our own script averages over energy, so counts and shares are approximate.", "A shell's centre is the mean energy of the middle 80% of its filled states, over all its element's atoms, and its marks are the means around their 10% and 90% points. Its count includes its share of the bonds, so a formally empty shell has one too.", "Energies are from the Fermi level, and states are counted down to −12 eV, or −17 for Ti 3d and Ta 5d. A shell may have gaps between its marks, so its centre is a mean and needn't be a level. Weight in a distant band can pull a mark far out, and the centre too.", "Densities of states are of both spins, and are converged to about 5%, except beside narrow peaks and in dips. Those at the Fermi level are averaged over about 0.1 eV, so beside a steep edge they take in its tail.", "The rest of the states lies in shells that aren't named, such as most elements' outer s, or in no orbital, as between the atoms. Most metals' empty p shells aren't projected on, so their neighbours' counts and shares take in part of that weight.", "These states are calculated without spin–orbit coupling, which would split Ir 5d and Ta 5d."], "caution": "The crystal's structure or ground state is in some doubt; see the notes after the results.", "structure": {"cell": {"a": 15.328, "b": 4.604, "c": 5.399, "beta": 90.13}, "sites": [["Ti", "4i", 0.3618, 0, 0.1866], ["Ta", "4i", 0.0899, 0, 0.5529], ["Ta", "4i", 0.1792, 0, 0.0902], ["Ta", "4i", 0.2725, 0, 0.641], ["Ta", "4i", 0.4554, 0, 0.7283], ["Ir", "2a", 0, 0, 0]], "relaxed_in": "r²SCAN", "starting_structure": "a calculated one from the Alexandria database"}, "values": {"filled_shells": {"Ti 3d": {"electrons_per_atom": 2.9, "centre_eV": -1.28, "lower_mark_eV": -3.7, "upper_mark_eV": -0.2}, "Ta 5d": {"electrons_per_atom": 4.1, "centre_eV": -1.91, "lower_mark_eV": -4.2, "upper_mark_eV": -0.4}, "Ir 5d": {"electrons_per_atom": 7.8, "centre_eV": -3.76, "lower_mark_eV": -4.8, "upper_mark_eV": -1.9}}, "states_at_the_fermi_level_per_eV_per_atom": 1.1, "mean_states_per_eV_per_atom_in_ranges_from_the_fermi_level": {"−1.5 to 0 eV": 1.26, "−0.3 to 0 eV": 1.27, "0 to 0.3 eV": 1.01, "0 to 1.5 eV": 0.75}, "shares_at_the_fermi_level_percent": {"Ta 5d": 59, "Ti 3d": 25, "Ir 5d": 2, "the rest": 15}, "states_at_the_fermi_level_per_eV_per_atom_of_its_element": {"Ti 3d": 1.5, "Ta 5d": 0.89, "Ir 5d": 0.24}}, "ground_state": {"method": "r²SCAN", "program": "our DFT code", "energy_above_hull_meV_per_atom": 80, "magnetic_order": "antiferromagnetic", "kind_of_order_is_decided_in_this_method": false}, "notes_on_the_results": {"notes": ["Within 1.5 eV of the Fermi level the density of states, per eV and atom and averaged over about 0.1 eV, is highest (1.43) at −0.35 eV. It stays above half of that from −2.03 to +0.53 eV, which reaches beyond those 1.5 eV. Within 1.5 eV of the Fermi level it is lowest (0.45) at +0.75 eV.", "The remaining notes are on the crystal's structure and ground state.", "The magnetic order is undecided, since the lowest states are too close to rank with confidence. DFT often gives a metal weak moments that the real one lacks, so this one's may not be real."]}, "run_times": {"this_property": ["Our DFT code, r²SCAN single point with density of states (11 atoms, 448 k-points, 2,700-point k-mesh for the density of states, spin-polarised): 7.3 min on 16 vCPUs (AMD EPYC)."]}}